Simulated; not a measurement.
{"formula": "Hf5ZrFe4", "space_group": "P4/mmm", "property": "magnetocrystalline anisotropy and orbital moments", "method": {"name": "r²SCAN with spin–orbit coupling, in the projected form, by second variation, summed by tetrahedra", "program": "dft", "known_error": "On 20 ferromagnetic metals in our tests, given their measured structures and orders, it had the measured easy direction for 16 and the anisotropy constant within a factor of two for 10, but another order can reverse its sign. r²SCAN has no unique form for spins that can tilt. On 60 random magnets with small cells, in the DFT code but with smearing, older PAW data and coarser k-meshes, the spin–orbit part in its multicollinear form, which we trust less, differed from the projected form's by a median of 21%, and had the other sign for 6. In the projected form, second variation came within 10% of self-consistent runs for 56 of the 58 of those that had both."}, "notes": ["The anisotropy is for 0 K, and includes the dipolar energy. We haven't tested the orbital moments against measurements.", "The remaining notes are on the crystal's structure and ground state.", "r²SCAN puts the magnetic metals Cr, Fe and Co too low in energy beside many of their compounds, so one that has been made can seem unstable, most of all where that element is among its competing phases.", "r²SCAN can give a metal moments that are too large, or that the real one lacks, and can choose the wrong order."], "caution": "Some of these results are doubtful; see the notes after them.", "values": {"anisotropy_constant_MJ_per_m3": 0.047, "anisotropy_energy_meV_per_magnetic_atom": 0.013, "easy_axis": "c", "direction_is_clear_of_the_k_point_error": false, "orbital_moments_μB": {"spins along c": {"Hf3": -0.02, "Fe1": 0.013, "Fe2": 0.02}, "spins along [110]": {"Hf3": -0.02, "Fe1": 0.007, "Fe2": 0.018}}}, "structure": {"cell": {"a": 3.174, "c": 16.811}, "sites": [["Hf", "1a", 0, 0, 0], ["Hf", "2g", 0, 0, 0.1841], ["Hf", "2g", 0, 0, 0.3674], ["Zr", "1d", 0.5, 0.5, 0.5], ["Fe", "2h", 0.5, 0.5, 0.0926], ["Fe", "2h", 0.5, 0.5, 0.2784]], "relaxed_in": "r²SCAN", "starting_structure": "a calculated one from the Alexandria database"}, "ground_state": {"method": "r²SCAN", "program": "dft", "energy_above_hull_meV_per_atom": 78, "magnetic_order": "antiferromagnetic"}, "notes_on_the_results": {"notes": ["In the calculated order, spins are opposed in all of the Fe1–Fe1 pairs at 3.11 Å and in all of the Fe1–Fe2 pairs at 3.12 Å. An element's sites are numbered as they come in the structure. The real crystal's pattern can be another.", "Spin–orbit coupling is added to the collinear state by second variation. In r²SCAN the spin moments within atomic spheres are Hf3 ±0.16, Fe1 ±1.18, Fe2 ±1.28 μB.", "The easy axis comes out as c. Spins at right angles to it, along [110], cost 0.0125 meV per magnetic atom more, so K = 0.047 MJ/m³, to within about 0.072 from the k-points and how they are summed. K is too near its error, so which direction is easier isn't settled.", "In meV per magnetic atom, the energy along [110] less that along c is made of +0.061 from spin–orbit coupling in second variation with smearing, −0.038 from removing the smearing and −0.010 from the dipolar fields between the atoms (without a sample's shape). Half the change in each element's spin–orbit energy is Hf −0.097, Zr +0.012, Fe +0.100. That splits what two elements cause together equally between them, and would add up to the first part if second order were exact. Here the shares add up to +0.015, which is far from it, so they are at best a rough guide to which element causes the anisotropy.", "Orbital moments are means over a site's atoms, projected on orthogonalised (Löwdin) atomic orbitals, in second variation, and positive where parallel to the atom's spin.", "The elements' parts nearly cancel, so second variation may be far off a self-consistent result.", "The dipolar part is summed over the spin density of the run without spin–orbit coupling. It leaves out each atom's field on itself, taking an atom to be all the points that lie nearest to it. With touching spheres as the atoms, it would be −0.0086 meV per magnetic atom, in place of −0.0098.", "In its projected form, r²SCAN sees the spin density only along the direction that is being tested, so a tilt of the spins away from that direction has no exchange field.", "By the DFT code's own check, second variation's spin–orbit part may be off even in sign, through terms of higher order in the coupling or too coarse a k-mesh.", "The finest k-mesh has 4,374 points. The directions' energies are summed on it by tetrahedra, which have no smearing but converge more slowly with the k-mesh. The density, the spin and orbital moments and the elements' shares have a Gaussian smearing of 0.1 eV. The PAW data and the cutoff, of 561 eV, are the defaults of the DFT code."]}, "run_times": {"this_property": ["r²SCAN single point (20 atoms, 162 k-points, spin-polarised): 2.3 min on 16 vCPUs (Intel Xeon).", "NumPy and SciPy, dipolar sum over the spin density: 11 s on 16 vCPUs (Intel Xeon).", "r²SCAN single point with force-theorem magnetic anisotropy, continued from the converged state, 3 runs (20 atoms, 162 k-points, spin-polarised): from 2.7 min to 16 min (4,374-point k-mesh for the non-self-consistent bands) on 16 vCPUs (Intel Xeon), summing to 26 min.", "Together these used 7.7 vCPU-hours."]}}